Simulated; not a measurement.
{"formula": "Ni8BAs2", "space_group": "C2/m", "property": "electric field gradients and quadrupole couplings", "method": {"name": "r²SCAN", "program": "our DFT code", "known_error": "In our tests on 74 crystals, 83 quadrupole couplings of various elements lay typically 10% from the measured ones, and within 25% four times in five, though small ones can be far off."}, "notes": ["The gradients are for atoms at rest. Vzz is the tensor's principal value of largest size. A coupling is the size of eQVzz/h, for the isotope's tabulated quadrupole moment Q (Stone, IAEA, INDC(NDS)-0833, 2021). A site's number counts its element's sites in the structure's order.", "The gradient at Ni1, Ni2, Ni3 and Ni4 is less sure than the known error says. In our repeats of gradients over 0.3 × 10²¹ V/m² that passed our other checks, our DFT code's and VASP's sizes differed by over a quarter at 17 of 48 sites of Ni and 12 of 44 of Ir, against 4% of all others."], "caution": "Some of these results are doubtful; see the notes after them.", "structure": {"cell": {"a": 12.958, "b": 3.839, "c": 5.102, "beta": 110.93}, "sites": [["Ni", "4i", 0.0967, 0, 0.4057], ["Ni", "4i", 0.1463, 0, 0.945], ["Ni", "4i", 0.3004, 0, 0.7289], ["Ni", "4i", 0.4842, 0, 0.2131], ["B", "2a", 0, 0, 0], ["As", "4i", 0.3259, 0, 0.3093]], "relaxed_in": "r²SCAN", "starting_structure": "a calculated one from the Alexandria database"}, "values": {"sites": {"Ni1": {"Vzz_1e21_V_per_m2": -2.88, "asymmetry": 0.44, "isotope": "61Ni", "quadrupole_coupling_size_MHz": 11.3, "highest_NQR_line_MHz": 5.81}, "Ni2": {"Vzz_1e21_V_per_m2": 0.56, "asymmetry": 0.66, "isotope": "61Ni", "quadrupole_coupling_size_MHz": 2.17, "highest_NQR_line_MHz": 1.16}, "Ni3": {"Vzz_1e21_V_per_m2": 2.26, "asymmetry": 0.88, "isotope": "61Ni", "quadrupole_coupling_size_MHz": 8.84, "highest_NQR_line_MHz": 4.96}, "Ni4": {"Vzz_1e21_V_per_m2": 3.27, "asymmetry": 0.65, "isotope": "61Ni", "quadrupole_coupling_size_MHz": 12.8, "highest_NQR_line_MHz": 6.83}, "B": {"Vzz_1e21_V_per_m2": 0.82, "asymmetry": 0.25, "isotope": "11B", "quadrupole_coupling_size_MHz": 0.803, "highest_NQR_line_MHz": 0.406}, "As": {"Vzz_1e21_V_per_m2": 3.55, "asymmetry": 0.47, "Vzz_axis": "towards a neighbouring Ni", "isotope": "75As", "quadrupole_coupling_size_MHz": 26.7, "highest_NQR_line_MHz": 13.8}}}, "ground_state": {"method": "r²SCAN", "program": "our DFT code", "energy_above_hull_meV_per_atom": 74, "magnetic_order": "none"}, "notes_on_the_results": {"notes": ["By Löwdin's projections, As's p orbital along the axis of Vzz holds 1.28 electrons, and the two across it 1.29 each on average. These counts move charge from anions to cations, so they compare only between sites with like neighbours, and to about 0.03 electron. In our tests an imbalance of under 0.2 electron followed the gradient poorly.", "At Ni1, Ni2, Ni3, Ni4 and B, a coarser mesh of k-points may change the gradient by up to a quarter, or by 0.04 × 10²¹ V/m² where it is small.", "Where the asymmetry is near 1, Vzz's sign and axis say little."]}, "run_times": {"this_property": ["Our DFT code, r²SCAN single point with electric field gradients, 2 runs (11 atoms): 34 s (800 k-points) and 1.9 min (1,944 k-points) on 16 vCPUs (Intel Xeon).", "Our DFT code, r²SCAN single point (11 atoms, 800 k-points): 51 s on 16 vCPUs (Intel Xeon).", "Together these used 54 vCPU-minutes."]}}